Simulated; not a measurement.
{"formula": "InIrSe3", "space_group": "R-3", "property": "electric field gradients and quadrupole couplings", "method": {"name": "r²SCAN+rVV10", "program": "dft", "known_error": "These runs use's own PAW data, which differ from the ground state's."}, "notes": ["The gradients are for atoms at rest. Vzz is the tensor's principal value of largest size. A coupling is the size of eQVzz/h, for the isotope's tabulated quadrupole moment Q (Stone, IAEA, INDC(NDS)-0833, 2021). A site's number counts its element's sites in the structure's order.", "Spin–orbit coupling is left out, which can move the gradients at and beside In and Ir. In our tests it moved some heavy elements' by next to nothing, and Bi's in Bi₂Se₃ by over half."], "caution": "Some of these results are doubtful; see the notes after them.", "values": {"sites": {"In1": {"Vzz_1e21_V_per_m2": -1.76, "asymmetry": 0.0, "isotope": "115In", "quadrupole_coupling_size_MHz": 32.8, "highest_NQR_line_MHz": 5.46}, "In2": {"Vzz_1e21_V_per_m2": 4.17, "asymmetry": 0.0, "isotope": "115In", "quadrupole_coupling_size_MHz": 77.8, "highest_NQR_line_MHz": 13.0}, "Ir": {"Vzz_1e21_V_per_m2": 8.57, "asymmetry": 0.0, "Vzz_axis": "along c", "isotope": "191Ir", "quadrupole_coupling_size_MHz": 169, "highest_NQR_line_MHz": 84.6}, "Se": {"Vzz_1e21_V_per_m2": -7.24, "asymmetry": 0.95}}}, "structure": {"cell": {"a": 6.573, "c": 19.561}, "sites": [["In", "3a", 0, 0, 0], ["In", "3b", 0, 0, 0.5], ["Ir", "6c", 0, 0, 0.1743], ["Se", "18f", 0.0161, 0.3159, 0.9021]], "relaxed_in": "r²SCAN+rVV10", "starting_structure": "a calculated one from the Alexandria database"}, "ground_state": {"method": "r²SCAN+rVV10", "program": "dft", "energy_above_hull_meV_per_atom": 63, "magnetic_order": "none"}, "notes_on_the_results": {"notes": ["By Löwdin's projections in the DFT code, Ir's d orbitals hold 7.93 electrons, and dxy + dx²−y² − (dxz + dyz)/2 − dz² is +0.02, with z along the axis of Vzz. These counts move charge from anions to cations, so they compare only between sites with like neighbours, and to about 0.03 electron. A positive imbalance makes Vzz more positive, but uneven p orbitals, which aren't counted, often outweigh it.", "The gradient at Ir is less sure than the known error says.", "Where the asymmetry is near 1, Vzz's sign and axis say little.", "The remaining notes are on the crystal's structure and ground state.", "In r²SCAN+rVV10, a gap as narrow as this crystal's is often half the real one, or less."]}, "run_times": {"this_property": ["r²SCAN+rVV10 single point with electric field gradients (10 atoms, 196 k-points): 18 s on 4 vCPUs (Intel Xeon).", "r²SCAN+rVV10 single point (10 atoms, 196 k-points): 35 s on 4 vCPUs (AMD EPYC).", "Together these used 3.5 vCPU-minutes."]}}